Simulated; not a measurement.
{"formula": "Pd3AgAu4", "space_group": "C2/m", "property": "optical response and colour of a metal", "method": {"name": "r²SCAN", "program": "dft", "known_error": "In our tests on 21 metals, its reflectance near 633 nm missed the measured one by 4 percentage points in the median, but by 19 to 28 in copper, TiN and AuAl₂, and in an earlier test by 38 in VN."}, "notes": ["The spectrum is that of independent particles, without local fields or spin–orbit coupling. The free electrons' damping isn't calculated, but taken as 0.1 eV. The transitions between bands are smeared by 0.1 eV, and their lifetimes, which would smooth peaks and dips, are left out.", "A reflectance is a flat surface's at normal incidence, and the colour is that of its mirror reflection in daylight. They and ε are means over polarisations. The film is free-standing and has that mean ε, and the sunlight is AM1.5G. The sphere is far smaller than the wavelength, and a value for a range is a mean over photon energy.", "r²SCAN puts the filled d bands of Au too high, so any transitions from them begin too low, in a true metal by some tenths of an eV.", "The lowest plasmon is taken as the first energy at which ε₁ rises through zero with an ε₂ under 2, or under 5 if that zero is sharp. The strongest peak of energy loss can lie far higher. Over 8 eV ε₁ often grazes zero, so the plasmon can be many eV wide, and another zero could have counted. Its energy hasn't been tested against measurement."], "caution": "The crystal's structure or ground state is in some doubt; see the notes after the results.", "structure": {"cell": {"a": 18.664, "b": 2.879, "c": 4.912, "beta": 93.9}, "sites": [["Pd", "2a", 0, 0, 0], ["Pd", "4i", 0.1248, 0, 0.379], ["Ag", "2d", 0, 0.5, 0.5], ["Au", "4i", 0.2504, 0, 0.7489], ["Au", "4i", 0.3781, 0, 0.1203]], "relaxed_in": "r²SCAN", "starting_structure": "a calculated one from the Alexandria database"}, "values": {"unscreened_plasma_energy_of_free_electrons_eV": 6.07, "least_unscreened_plasma_energy_over_polarisations_eV": 5.03, "polarisation_of_plasmon_and_onset": "in the direction in which the crystal conducts best", "lowest_plasmon_eV": 22.19, "interband_onset_eV": null, "reflectance_percent": {"450 nm": 53, "550 nm": 58, "633 nm": 61, "650 nm": 62}, "permittivity_at_633_nm": {"ε1": -7.5, "ε2": 16}, "interband_ε2": {"0.5 eV": 33, "0.75 eV": 32, "1 eV": 32, "1.25 eV": 24, "1.5 eV": 21, "2 eV": 15, "3 eV": 10, "5 eV": 4.8}, "plasmonic_quality_−ε1/ε2_at_633_nm": 0.48, "colour_CIELAB": {"L*": 81, "a*": 1, "b*": 4, "C*": 4}, "sunlight_absorbed_by_an_opaque_piece_percent": 34, "daylight_through_a_10_nm_film_percent": 29, "width_of_hyperbolic_range_eV": 0.0, "absorption_of_a_small_sphere_in_water_um2_per_um3": {"400 to 700 nm": 21, "700 to 1350 nm": 5.0}, "mean_interband_ε2_from_800_to_2500_nm": 28}, "ground_state": {"method": "r²SCAN", "program": "dft", "energy_above_hull_meV_per_atom": 31, "magnetic_order": "none"}, "notes_on_the_results": {"notes": ["The free electrons' plasma energy is 6.07 eV (6.6 along b, 6.5 at 40° from a and 5.0 at 44° from c). The plasmon is given for light polarised in the direction in which the crystal conducts best. That polarisation's ε₁ first rises through zero at 5.99 eV, but with an ε₂ of 4.3 that is too damped to count as a plasmon. With such a loss a zero counts only if its width is under a fifth of its energy, and this one's width is more than that energy. The lowest zero that is sharp, or has little loss, is the plasmon at 22.19 eV.", "For light polarised in the direction in which the crystal conducts best, the ε₂ of the transitions between bands is already over 1 at 0.3 eV, the lowest energy that is looked at, so no onset is given. A clear window, in which it stays under 1 just above the plasmon, is looked for only where the plasmon lies under 5 eV.", "At 633 nm, depending on the polarisation, the reflectance runs from 58 to 64%, a contrast of 6 points.", "The absorption of a small sphere of it in water has no strong, clear peak between 0.5 and 5 eV, but rises to 86 μm² per μm³ by 5 eV. The sphere's plasmon needs ε₁ near −3.5 and a small ε₂.", "From 5.61 eV to 5.98 eV, ε₁ is negative for one polarisation and positive for another. But to count as hyperbolic it has to be larger in size than ε₂ in both, and no such range is 0.05 eV wide. Within that stretch it comes nearest at 5.76 eV, where ε is −0.12 + 4.4i along b and 0.12 + 4.2i along c.", "The remaining notes are on the crystal's structure and ground state.", "Another structure of this formula, one from OQMD in space group I4/mmm, lies 26 meV per atom below the crystal."]}, "run_times": {"this_property": ["r²SCAN single point with independent-particle optics (8 atoms, 512 k-points, 132 bands, k·p interpolation between the k-points): 6.6 min on 4 vCPUs (Intel Xeon)."]}}